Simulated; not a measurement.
{"formula": "La6InGa2", "space_group": "Immm", "property": "relaxed structure and formation energy", "method": {"name": "r²SCAN", "program": "dft", "known_error": "On alloys and other crystals with few anions or none in our tests, it missed measured formation enthalpies by 0.05 eV per atom and volumes by 1.5% on average. Its competing phases and elements may have used any of our builds. Put on one zero, their energies agreed within 0.13 meV per atom in nine of ten, but about one magnetic run in fifty ended in another state."}, "notes": ["A learned potential took the relaxation's first steps, and DFT finished it. No distortion of lower symmetry was looked for, except any that an order of spins or orbitals brings, so the crystal may be unstable against one.", "The hull is built from a list of measured and predicted phases of these elements, in the same method. Most of those were relaxed by a learned potential and then loosely by DFT, which in a few left the potential's cell as it was.", "The states at the Fermi level are averaged over about 0.1 eV.", "A label such as La1 counts that element's sites, in the structure's order.", "The formation energy is relative to double hcp La, tetragonal In and α-Ga.", "Our list of phases has no other structure of this formula, so none was compared."], "structure": {"cell": {"a": 10.209, "b": 10.414, "c": 11.094}, "sites": [["La", "8l", 0, 0.1998, 0.2402], ["La", "8m", 0.2968, 0, 0.3245], ["La", "8n", 0.2786, 0.1782, 0], ["In", "2a", 0, 0, 0], ["In", "2c", 0.5, 0.5, 0], ["Ga", "4g", 0, 0.3556, 0], ["Ga", "4j", 0.5, 0, 0.1176]], "relaxed_in": "r²SCAN", "before_relaxation": {"source": "a calculated one from the Alexandria database", "space_group": "Immm", "cell": {"a": 10.217, "b": 10.291, "c": 11.063}, "sites": [["La", "8l", 0, 0.2006, 0.2453], ["La", "8m", 0.2931, 0, 0.325], ["La", "8n", 0.279, 0.1816, 0], ["In", "2a", 0, 0, 0], ["In", "2c", 0.5, 0.5, 0], ["Ga", "4g", 0, 0.3537, 0], ["Ga", "4j", 0.5, 0, 0.1193]]}}, "values": {"formation_energy_eV_per_atom": -0.467, "energy_above_hull_meV_per_atom": 35, "cohesive_energy_eV_per_atom": 3.98, "band_gap_eV": 0.0, "states_at_fermi_level_per_eV_per_atom": 0.91, "unenhanced_sommerfeld_coefficient_mJ_per_K2_per_mol_of_atoms": 2.15, "density_g_per_cm3": 6.13, "volume_Å3_per_atom": 32.76, "magnetic_order": "none", "dimensions_of_bonding": 3, "is_polar": false, "nearest_neighbours_Å": {"Ga–Ga": 2.61, "La–Ga": 3.09, "La–In": 3.38}, "neighbours": {"La1": "2 Ga at 3.12 and 3.50 Å, 2 In at 3.38 and 3.55 Å and 8 La at 3.79 to 3.90 Å", "La2": "3 Ga (1 at 3.09 and 2 at 3.22 Å), 1 In at 3.60 Å and 10 La at 3.79 to 4.15 Å", "La3": "3 Ga (2 at 3.20 and 1 at 3.39 Å), 2 In at 3.40 and 4.04 Å and 9 La at 3.71 to 4.05 Å", "In1": "8 La (4 at 3.38 and 4 at 3.40 Å)", "In2": "12 La (4 at 3.55, 4 at 3.60 and 4 at 4.04 Å) [icosahedron]", "Ga1": "1 Ga at 3.01 Å and 8 La (2 at 3.12, 4 at 3.22 and 2 at 3.39 Å)", "Ga2": "1 Ga at 2.61 Å and 8 La (2 at 3.09, 4 at 3.20 and 2 at 3.50 Å)"}, "shortest_distances_of_other_pairs_Å": {"In–Ga": 3.7}, "lowest_mixture_of_other_formulas": [{"formula": "La5Ga3", "space_group": "P4/ncc", "share_of_atoms": 0.593, "formation_energy_eV_per_atom": -0.557, "structure_is_from": "the Materials Project"}, {"formula": "La3In", "space_group": "P6_3/mmc", "share_of_atoms": 0.333, "formation_energy_eV_per_atom": -0.392, "structure_is_by_analogy": true}, {"formula": "La5In3", "space_group": "I4/mcm", "share_of_atoms": 0.074, "formation_energy_eV_per_atom": -0.547, "structure_is_by_analogy": true}], "energy_above_that_mixture_meV_per_atom": 35}, "notes_on_the_results": {"notes": ["The La₃In in the mixture lies 6 meV per atom below a measured form, which is in space group Pm-3m (COD 1538828).", "No lower state came from starting with parallel or opposed spins."]}, "run_times": {"relaxation_and_ground_state": ["The learned potential PET-MAD, first guess at the structure, which DFT may not use (18 atoms): 18 s on 4 vCPUs (AMD EPYC).", "r²SCAN single point, 2 runs (18 atoms): 39 s (72 k-points, light settings) and 69 s (16 k-points, spin-polarised) on 4 vCPUs.", "r²SCAN single point, 10 runs: from 19 s (18 atoms, 192 k-points) to 84 s (18 atoms, 72 k-points, spin-polarised, light settings) on 16 vCPUs, summing to 6.7 min.", "r²SCAN relaxation (18 atoms, 72 k-points, 6 steps): 34 s on 16 vCPUs (AMD EPYC).", "r²SCAN single point with band energies (18 atoms, 96 k-points, bands at 92 k-points): 32 s on 16 vCPUs (AMD EPYC).", "Together these used 2.2 vCPU-hours."]}}